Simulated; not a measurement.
{"formula": "BaRh5Sb2", "space_group": "Immm", "property": "electric field gradients and quadrupole couplings", "method": {"name": "r²SCAN", "program": "dft", "known_error": "In our tests on 74 crystals, 83 quadrupole couplings of various elements lay typically 10% from the measured ones, and within 25% four times in five, though small ones can be far off."}, "notes": ["The gradients are for atoms at rest. Vzz is the tensor's principal value of largest size. A coupling is the size of eQVzz/h, for the isotope's tabulated quadrupole moment Q (Stone, IAEA, INDC(NDS)-0833, 2021). A site's number counts its element's sites in the structure's order.", "Spin–orbit coupling is left out, which can move the gradients at and beside Sb. In our tests it moved some heavy elements' by next to nothing, and Bi's in Bi₂Se₃ by over half."], "caution": "Some of these results are doubtful; see the notes after them.", "values": {"sites": {"Ba": {"Vzz_1e21_V_per_m2": -1.52, "asymmetry": 0.07, "isotope": "137Ba", "quadrupole_coupling_size_MHz": 8.67, "highest_NQR_line_MHz": 4.34}, "Rh1": {"Vzz_1e21_V_per_m2": -2.33, "asymmetry": 0.94}, "Rh2": {"Vzz_1e21_V_per_m2": -1.62, "asymmetry": 0.31}, "Sb": {"Vzz_1e21_V_per_m2": 12.1, "asymmetry": 0.11, "Vzz_axis": "along a", "isotope": "121Sb", "quadrupole_coupling_size_MHz": 159, "highest_NQR_line_MHz": 47.7}}}, "structure": {"cell": {"a": 4.062, "b": 7.246, "c": 10.549}, "sites": [["Ba", "2a", 0, 0, 0], ["Rh", "2d", 0.5, 0, 0.5], ["Rh", "8l", 0, 0.1896, 0.3587], ["Sb", "4j", 0.5, 0, 0.2613]], "relaxed_in": "r²SCAN", "starting_structure": "a guess, made by putting other elements into a known structure and scaling its cell"}, "ground_state": {"method": "r²SCAN", "program": "dft", "energy_above_hull_meV_per_atom": 127, "magnetic_order": "none"}, "notes_on_the_results": {"notes": ["By Löwdin's projections, Sb's p orbital along the axis of Vzz holds 1.01 electrons, and the two across it 1.10 each on average. These counts move charge from anions to cations, so they compare only between sites with like neighbours, and to about 0.03 electron. In our tests an imbalance of under 0.2 electron followed the gradient poorly.", "At Ba, Rh1 and Rh2, a coarser mesh of k-points may change the gradient by up to a quarter, or by 0.04 × 10²¹ V/m² where it is small.", "Where the asymmetry is near 1, Vzz's sign and axis say little."]}, "run_times": {"this_property": ["r²SCAN single point with electric field gradients, 2 runs (8 atoms): 19 s (1,296 k-points) and 23 s (2,560 k-points) on 16 vCPUs (AMD EPYC).", "r²SCAN single point (8 atoms, 540 k-points): 34 s on 4 vCPUs (AMD EPYC).", "Together these used 13 vCPU-minutes."]}}